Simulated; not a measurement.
{"material": "amorphous Sc₀.₆Ti₀.₄O₁.₇ on SiGe", "family": "amorphous insulators on silicon, germanium and other cubic channels", "design": {"channel": "SiGe", "host": "Sc", "guest": "Ti", "share": 0.4, "nitrogen": 0}, "what": "one periodic stack of amorphous Sc₀.₆Ti₀.₄O₁.₇ and SiGe(001), with two interfaces", "formula": "Sc28Ti19Ge44O96Si44", "method": "A stack is periodic, with two abrupt interfaces on SiGe(001), and has no native oxide, interlayer, hydrogen or fixed charge. The insulator has just enough extra anions to take the electrons of the faces' cut bonds. The channel is an unstrained, ordered cell of eight atoms, and not a random alloy. The insulator was melted and quenched between the faces by the learned potential PET-MAD, with every mass set to 25 u, under restraints that keep the channel whole, its back bonds free of anions, the anions apart and the film unpolarised. Then r²SCAN relaxed it for up to about eight steps at one k-point, with the channel's inner planes held, and lined up the two sides by the potentials at their atoms. The insulator's edges are medians over 6 cells of the glass alone, which PET-MAD quenched and r²SCAN relaxed. They are from PBE0 with 1/ε∞ of exact exchange, in one snapshot of PET-MAD's zero-point and 300 K vibrations. The channel's edges are HSE06's at r²SCAN's lattice, with the valence edge raised as spin–orbit coupling raises r²SCAN's. The code is our DFT code, but for the channel's lattice and spin–orbit shift and the glass's ε∞, which are VASP's.", "check_against_measurements": {"summary": "This method failed its check, against internal photoemission from one group on 12 channels and photoemission from seven groups on silicon. Between channels, a change in the insulator's conduction edge over the channel's valence edge was 0.68 eV off (root mean square), where 0.5 was allowed and predicting no change gives 0.70. A change of insulator was 0.69 eV off for electrons, against 0.64, and 0.87 for holes, against 0.92. Without silica, both were about twice as far off as predicting no change. Against internal photoemission, the conduction edges of insulators other than silica lay 0.5 eV too low on silicon, on average, and 0.5 eV too high on germanium. Barriers for holes were 0.7 eV too high on average, and Al₂O₃'s and HfO₂'s on silicon 0.9 to 2.3 eV too high. Nine of the alloy channels weren't compared, SiGe among them. The channel's gap, which the barrier for electrons subtracts, is unchecked, as are the density, the permittivity and the bonds.", "properties": {}}, "caveats": ["The potential feels no long-range field, and it sets where the ions near the interface end up, and so the interface's dipole. Melting eight pairs again in r²SCAN moved their mean barriers by up to 0.7 eV, and the standard errors leave that out.", "A stack has a gap if r²SCAN gives it over 0.3 eV at its one k-point. The others are averaged in, and the mean is unsound if they are the majority.", "By our own rule, a cell is partly crystallised if its cations' strongest Bragg peak is over half a perfect crystal's. Glassy ones have 0.15 to 0.4 of it, and some lie between.", "The hybrid's gaps of these glasses can miss those of real films by about 2 eV either way. Silica's is 9.9 eV against a measured 8.9 (Afanas'ev and Stesmans, 2000)."], "this_stack": {"electron_barrier_ev": 1.231, "hole_barrier_ev": 3.122, "r2scan_gap_at_one_k_point_ev": 0.557}, "mean_of_all_stacks": {"electron_barrier_ev": 1.162, "hole_barrier_ev": 3.19, "percent_with_a_gap": 60.0}, "partly_crystallised": false, "strongest_bragg_peak_of_the_cations": 0.266, "mean_atom_of_the_channel_faces": {"bonds_to_insulator_anions": 2.0, "bonds_to_insulator_cations": 0.125, "bonds_along_the_face": 0.0, "share_with_under_four_bonds": 0.125}, "largest_force_left_ev_angstrom": 0.575, "quench_ps": 13.8, "structure_from_learned_potential": {"lattice_angstrom": [[11.106, 0.0, 0.0], [0.0, 11.106, 0.0], [0.0, 0.0, 31.343]], "sites_fractional": [["Si", 0.0018, 0.0005, 0.4575], ["Ge", 0.2854, 0.2538, 0.4438], ["Si", 0.0725, 0.492, 0.4682], ["Ge", 0.2355, 0.734, 0.4456], ["Si", 0.5298, 0.0198, 0.4418], ["Ge", 0.7333, 0.2188, 0.4288], ["Si", 0.491, 0.4641, 0.4445], ["Ge", 0.7875, 0.7784, 0.4508], ["Si", 0.1277, 0.3765, 0.4059], ["Ge", 0.3919, 0.1203, 0.3954], ["Si", 0.1227, 0.885, 0.4011], ["Ge", 0.3873, 0.6171, 0.4032], ["Si", 0.6237, 0.3769, 0.3949], ["Ge", 0.8979, 0.1086, 0.3971], ["Si", 0.6358, 0.8768, 0.4017], ["Ge", 0.8977, 0.6096, 0.4067], ["Si", 0.0079, 0.2555, 0.3567], ["Ge", 0.2497, 0.0007, 0.3549], ["Si", 0.0023, 0.7507, 0.3575], ["Ge", 0.2474, 0.501, 0.3572], ["Si", 0.5048, 0.2508, 0.352], ["Ge", 0.7489, 0.001, 0.3536], ["Si", 0.5075, 0.7511, 0.3578], ["Ge", 0.7546, 0.5112, 0.3563], ["Si", 0.1223, 0.125, 0.3101], ["Ge", 0.3778, 0.375, 0.3101], ["Si", 0.1223, 0.625, 0.3101], ["Ge", 0.3778, 0.875, 0.3101], ["Si", 0.6223, 0.125, 0.3101], ["Ge", 0.8778, 0.375, 0.3101], ["Si", 0.6223, 0.625, 0.3101], ["Ge", 0.8778, 0.875, 0.3101], ["Si", 0.0027, 0.0, 0.2658], ["Ge", 0.2472, 0.25, 0.2658], ["Si", 0.0027, 0.5, 0.2658], ["Ge", 0.2472, 0.75, 0.2658], ["Si", 0.5027, 0.0, 0.2658], ["Ge", 0.7472, 0.25, 0.2658], ["Si", 0.5027, 0.5, 0.2658], ["Ge", 0.7472, 0.75, 0.2658], ["Si", 0.1223, 0.375, 0.2215], ["Ge", 0.3778, 0.125, 0.2215], ["Si", 0.1223, 0.875, 0.2215], ["Ge", 0.3778, 0.625, 0.2215], ["Si", 0.6223, 0.375, 0.2215], ["Ge", 0.8778, 0.125, 0.2215], ["Si", 0.6223, 0.875, 0.2215], ["Ge", 0.8778, 0.625, 0.2215], ["Si", 0.0027, 0.25, 0.1772], ["Ge", 0.2472, 0.0, 0.1772], ["Si", 0.0027, 0.75, 0.1772], ["Ge", 0.2472, 0.5, 0.1772], ["Si", 0.5027, 0.25, 0.1772], ["Ge", 0.7472, 0.0, 0.1772], ["Si", 0.5027, 0.75, 0.1772], ["Ge", 0.7472, 0.5, 0.1772], ["Si", 0.1223, 0.125, 0.1329], ["Ge", 0.3778, 0.375, 0.1329], ["Si", 0.1223, 0.625, 0.1329], ["Ge", 0.3778, 0.875, 0.1329], ["Si", 0.6223, 0.125, 0.1329], ["Ge", 0.8778, 0.375, 0.1329], ["Si", 0.6223, 0.625, 0.1329], ["Ge", 0.8778, 0.875, 0.1329], ["Si", 0.9987, 0.0023, 0.0908], ["Ge", 0.2456, 0.2549, 0.0867], ["Si", 0.0036, 0.4963, 0.0863], ["Ge", 0.247, 0.7459, 0.0904], ["Si", 0.5049, 0.0006, 0.0895], ["Ge", 0.7499, 0.252, 0.0878], ["Si", 0.5024, 0.5026, 0.0864], ["Ge", 0.7411, 0.7529, 0.0868], ["Si", 0.1158, 0.3655, 0.0372], ["Ge", 0.391, 0.1356, 0.0471], ["Si", 0.1176, 0.8733, 0.0505], ["Ge", 0.3751, 0.6307, 0.0427], ["Si", 0.6246, 0.3771, 0.0422], ["Ge", 0.8861, 0.1271, 0.0447], ["Si", 0.6094, 0.8749, 0.0412], ["Ge", 0.8778, 0.6301, 0.0443], ["Si", 0.039, 0.1954, 0.9941], ["Ge", 0.2552, 0.9983, 0.014], ["Si", 0.0161, 0.7452, 0.003], ["Ge", 0.2272, 0.5207, 0.9966], ["Si", 0.5263, 0.2344, 0.9985], ["Ge", 0.732, 0.0218, 0.0038], ["Si", 0.4527, 0.7864, 0.9975], ["Ge", 0.7673, 0.4915, 0.9985], ["O", 0.5675, 0.6446, 0.7275], ["Sc", 0.5256, 0.7259, 0.5999], ["Ti", 0.6287, 0.7926, 0.6967], ["Sc", 0.1204, 0.2366, 0.6228], ["O", 0.9445, 0.1123, 0.4843], ["O", 0.0201, 0.7511, 0.7368], ["O", 0.6956, 0.3485, 0.5484], ["O", 0.3111, 0.7098, 0.7043], ["Sc", 0.8855, 0.8536, 0.7077], ["Sc", 0.6961, 0.1859, 0.5761], ["O", 0.6261, 0.8852, 0.5816], ["O", 0.7473, 0.1884, 0.6372], ["O", 0.4439, 0.3978, 0.5667], ["O", 0.2822, 0.1755, 0.4936], ["O", 0.6301, 0.8766, 0.9234], ["Sc", 0.1382, 0.7195, 0.6879], ["O", 0.1621, 0.4383, 0.5062], ["O", 0.533, 0.0833, 0.6479], ["O", 0.2358, 0.5094, 0.9393], ["O", 0.1758, 0.5461, 0.7587], ["O", 0.6286, 0.123, 0.457], ["O", 0.6288, 0.1366, 0.9855], ["O", 0.7481, 0.4464, 0.6505], ["O", 0.9485, 0.6869, 0.8837], ["Ti", 0.6175, 0.5246, 0.6842], ["O", 0.9639, 0.8871, 0.5569], ["Sc", 0.2423, 0.1774, 0.7493], ["O", 0.5108, 0.8211, 0.8554], ["O", 0.1671, 0.552, 0.8496], ["Sc", 0.3276, 0.7816, 0.8393], ["O", 0.4738, 0.4638, 0.6713], ["O", 0.718, 0.4554, 0.7289], ["Sc", 0.7778, 0.9673, 0.7974], ["O", 0.7143, 0.6707, 0.8984], ["Ti", 0.9982, 0.7875, 0.6063], ["O", 0.1058, 0.9709, 0.4972], ["Sc", 0.3705, 0.8786, 0.6954], ["O", 0.6017, 0.3529, 0.8771], ["O", 0.1781, 0.9025, 0.7065], ["O", 0.5989, 0.0069, 0.8054], ["O", 0.4046, 0.1781, 0.7885], ["O", 0.8313, 0.1549, 0.8059], ["O", 0.7637, 0.8983, 0.8535], ["O", 0.5882, 0.197, 0.7192], ["O", 0.1009, 0.6404, 0.464], ["O", 0.4466, 0.441, 0.7745], ["Sc", 0.3822, 0.5872, 0.7424], ["Ti", 0.5678, 0.7342, 0.905], ["O", 0.3061, 0.2597, 0.6176], ["O", 0.9667, 0.211, 0.9501], ["O", 0.3562, 0.2879, 0.7164], ["Ti", 0.4518, 0.0116, 0.7761], ["O", 0.0849, 0.0673, 0.6052], ["O", 0.8086, 0.475, 0.9482], ["O", 0.8016, 0.0472, 0.5568], ["O", 0.5276, 0.1445, 0.5637], ["Sc", 0.5798, 0.7561, 0.7943], ["O", 0.2547, 0.7242, 0.8948], ["Sc", 0.3757, 0.1599, 0.6699], ["O", 0.6349, 0.6529, 0.6469], ["O", 0.995, 0.6493, 0.6459], ["O", 0.1516, 0.1026, 0.9871], ["O", 0.6201, 0.3111, 0.7995], ["Sc", 0.542, 0.4717, 0.8287], ["Ti", 0.0464, 0.4969, 0.6308], ["O", 0.4007, 0.8321, 0.5697], ["Ti", 0.7375, 0.2655, 0.8399], ["Sc", 0.4619, 0.9885, 0.5946], ["Sc", 0.6045, 0.9915, 0.8736], ["Sc", 0.9605, 0.1592, 0.7628], ["Sc", 0.2616, 0.7269, 0.5734], ["O", 0.9276, 0.8682, 0.4633], ["O", 0.0804, 0.6907, 0.5619], ["O", 0.5142, 0.8693, 0.7405], ["Sc", 0.8246, 0.568, 0.8599], ["O", 0.8138, 0.9897, 0.9564], ["O", 0.3945, 0.3653, 0.4614], ["O", 0.4615, 0.2936, 0.9578], ["O", 0.1155, 0.6419, 0.9873], ["O", 0.9781, 0.7936, 0.9567], ["O", 0.7461, 0.7946, 0.5062], ["Sc", 0.9835, 0.0741, 0.5461], ["O", 0.1801, 0.5122, 0.6735], ["O", 0.6329, 0.5923, 0.5686], ["O", 0.0201, 0.2543, 0.5613], ["O", 0.1208, 0.0796, 0.78], ["O", 0.15, 0.776, 0.8112], ["O", 0.931, 0.4882, 0.5859], ["Sc", 0.8001, 0.6144, 0.7567], ["Sc", 0.1048, 0.905, 0.7667], ["Sc", 0.0966, 0.6811, 0.9172], ["O", 0.3197, 0.9886, 0.6432], ["O", 0.5619, 0.5127, 0.4858], ["O", 0.9852, 0.8938, 0.6544], ["Sc", 0.7781, 0.5825, 0.6074], ["O", 0.1698, 0.1405, 0.6786], ["O", 0.3384, 0.9351, 0.8038], ["Ti", 0.8374, 0.3741, 0.6957], ["O", 0.8466, 0.2259, 0.7159], ["O", 0.832, 0.3876, 0.8501], ["O", 0.0973, 0.2972, 0.7484], ["O", 0.9546, 0.9859, 0.8921], ["Ti", 0.152, 0.9849, 0.6515], ["O", 0.2443, 0.7862, 0.5021], ["O", 0.0048, 0.359, 0.6612], ["O", 0.51, 0.8311, 0.6564], ["O", 0.173, 0.8065, 0.6251], ["O", 0.4568, 0.5922, 0.877], ["O", 0.7424, 0.8008, 0.7689], ["O", 0.7195, 0.9457, 0.6924], ["O", 0.8283, 0.7545, 0.5968], ["O", 0.9421, 0.4878, 0.7251], ["Ti", 0.5814, 0.4571, 0.5414], ["Ti", 0.3052, 0.5302, 0.8859], ["Ti", 0.0977, 0.4393, 0.7215], ["O", 0.1563, 0.4316, 0.5937], ["Ti", 0.77, 0.8762, 0.5567], ["O", 0.9286, 0.5981, 0.8044], ["Sc", 0.347, 0.4497, 0.6227], ["O", 0.3147, 0.0555, 0.5619], ["O", 0.9273, 0.9751, 0.7554], ["O", 0.7408, 0.1425, 0.8846], ["Sc", 0.0524, 0.7883, 0.5094], ["Ti", 0.4715, 0.2755, 0.8978], ["O", 0.3514, 0.8886, 0.9857], ["O", 0.7851, 0.707, 0.6989], ["O", 0.4969, 0.7032, 0.9588], ["O", 0.4504, 0.9623, 0.4788], ["Sc", 0.293, 0.9828, 0.5073], ["Sc", 0.3722, 0.2246, 0.5518], ["O", 0.3714, 0.6156, 0.6019], ["Ti", 0.877, 0.0986, 0.9165], ["Ti", 0.4945, 0.2862, 0.7574], ["Sc", 0.8367, 0.8308, 0.907], ["O", 0.4093, 0.6768, 0.7955], ["O", 0.4805, 0.1217, 0.8856], ["O", 0.6752, 0.5942, 0.8129], ["O", 0.366, 0.047, 0.7242], ["Ti", 0.0316, 0.4089, 0.5447], ["O", 0.3576, 0.3775, 0.8717], ["Ti", 0.0915, 0.624, 0.8039], ["Ti", 0.6701, 0.1091, 0.6782], ["O", 0.9486, 0.4651, 0.4955]]}, "structure_after_r2scan": {"lattice_angstrom": [[11.106, 0.0, 0.0], [0.0, 11.106, 0.0], [0.0, 0.0, 31.343]], "sites_fractional": [["Si", 0.9973, 0.9994, 0.4534], ["Ge", 0.2864, 0.2524, 0.4412], ["Si", 0.0778, 0.4896, 0.4701], ["Ge", 0.2308, 0.7323, 0.4435], ["Si", 0.5262, 0.0153, 0.4389], ["Ge", 0.728, 0.2154, 0.428], ["Si", 0.4901, 0.4637, 0.4427], ["Ge", 0.7857, 0.7747, 0.4479], ["Si", 0.1287, 0.3745, 0.4075], ["Ge", 0.3909, 0.1195, 0.3933], ["Si", 0.1218, 0.8844, 0.4002], ["Ge", 0.3863, 0.6185, 0.4033], ["Si", 0.6226, 0.3765, 0.3939], ["Ge", 0.8952, 0.1114, 0.3962], ["Si", 0.6359, 0.8733, 0.4006], ["Ge", 0.8954, 0.6027, 0.4059], ["Si", 0.0071, 0.2565, 0.3564], ["Ge", 0.2483, 0.9986, 0.3537], ["Si", 0.9984, 0.7488, 0.3572], ["Ge", 0.2466, 0.4993, 0.3575], ["Si", 0.5044, 0.2502, 0.3509], ["Ge", 0.7471, 0.0002, 0.3531], ["Si", 0.5061, 0.7504, 0.3569], ["Ge", 0.7528, 0.5096, 0.355], ["Si", 0.1223, 0.125, 0.3101], ["Ge", 0.3778, 0.375, 0.3101], ["Si", 0.1223, 0.625, 0.3101], ["Ge", 0.3778, 0.875, 0.3101], ["Si", 0.6223, 0.125, 0.3101], ["Ge", 0.8778, 0.375, 0.3101], ["Si", 0.6223, 0.625, 0.3101], ["Ge", 0.8778, 0.875, 0.3101], ["Si", 0.0027, 0.0, 0.2658], ["Ge", 0.2472, 0.25, 0.2658], ["Si", 0.0027, 0.5, 0.2658], ["Ge", 0.2472, 0.75, 0.2658], ["Si", 0.5027, 0.0, 0.2658], ["Ge", 0.7472, 0.25, 0.2658], ["Si", 0.5027, 0.5, 0.2658], ["Ge", 0.7472, 0.75, 0.2658], ["Si", 0.1223, 0.375, 0.2215], ["Ge", 0.3778, 0.125, 0.2215], ["Si", 0.1223, 0.875, 0.2215], ["Ge", 0.3778, 0.625, 0.2215], ["Si", 0.6223, 0.375, 0.2215], ["Ge", 0.8778, 0.125, 0.2215], ["Si", 0.6223, 0.875, 0.2215], ["Ge", 0.8778, 0.625, 0.2215], ["Si", 0.0027, 0.25, 0.1772], ["Ge", 0.2472, 0.0, 0.1772], ["Si", 0.0027, 0.75, 0.1772], ["Ge", 0.2472, 0.5, 0.1772], ["Si", 0.5027, 0.25, 0.1772], ["Ge", 0.7472, 0.0, 0.1772], ["Si", 0.5027, 0.75, 0.1772], ["Ge", 0.7472, 0.5, 0.1772], ["Si", 0.1223, 0.125, 0.1329], ["Ge", 0.3778, 0.375, 0.1329], ["Si", 0.1223, 0.625, 0.1329], ["Ge", 0.3778, 0.875, 0.1329], ["Si", 0.6223, 0.125, 0.1329], ["Ge", 0.8778, 0.375, 0.1329], ["Si", 0.6223, 0.625, 0.1329], ["Ge", 0.8778, 0.875, 0.1329], ["Si", 0.0012, 0.9979, 0.0899], ["Ge", 0.2475, 0.2522, 0.0871], ["Si", 0.0035, 0.4956, 0.0859], ["Ge", 0.2456, 0.746, 0.0894], ["Si", 0.505, 0.9996, 0.0894], ["Ge", 0.7516, 0.2507, 0.0878], ["Si", 0.5026, 0.5022, 0.0868], ["Ge", 0.743, 0.7511, 0.0869], ["Si", 0.1185, 0.3624, 0.0372], ["Ge", 0.3892, 0.1311, 0.0461], ["Si", 0.1145, 0.8674, 0.0463], ["Ge", 0.3783, 0.6316, 0.0424], ["Si", 0.6221, 0.373, 0.0426], ["Ge", 0.8886, 0.1253, 0.0444], ["Si", 0.6115, 0.8731, 0.0412], ["Ge", 0.8777, 0.628, 0.0431], ["Si", 0.041, 0.1936, 0.9937], ["Ge", 0.2556, 0.9931, 0.0121], ["Si", 0.015, 0.7329, 0.9982], ["Ge", 0.2328, 0.5175, 0.9994], ["Si", 0.5285, 0.2281, 0.9986], ["Ge", 0.7343, 0.0189, 0.0048], ["Si", 0.4573, 0.7854, 0.9965], ["Ge", 0.7651, 0.4858, 0.9998], ["O", 0.5769, 0.6281, 0.7259], ["Sc", 0.5162, 0.7181, 0.5953], ["Ti", 0.615, 0.7752, 0.6915], ["Sc", 0.1102, 0.2343, 0.6218], ["O", 0.9316, 0.1039, 0.4824], ["O", 0.007, 0.7467, 0.7312], ["O", 0.6948, 0.3388, 0.5457], ["O", 0.2954, 0.6928, 0.7047], ["Sc", 0.8742, 0.8474, 0.7031], ["Sc", 0.685, 0.1888, 0.5803], ["O", 0.615, 0.8799, 0.5776], ["O", 0.7222, 0.2152, 0.6441], ["O", 0.4463, 0.3893, 0.5601], ["O", 0.2806, 0.1719, 0.4906], ["O", 0.6454, 0.8667, 0.9198], ["Sc", 0.1218, 0.7128, 0.684], ["O", 0.161, 0.4518, 0.5121], ["O", 0.5295, 0.082, 0.6479], ["O", 0.2588, 0.5005, 0.9428], ["O", 0.1648, 0.5395, 0.7729], ["O", 0.6238, 0.1191, 0.4549], ["O", 0.6327, 0.1327, 0.9848], ["O", 0.7303, 0.4503, 0.6463], ["O", 0.9747, 0.6561, 0.8689], ["Ti", 0.5938, 0.5033, 0.6799], ["O", 0.9567, 0.89, 0.5529], ["Sc", 0.2326, 0.18, 0.7455], ["O", 0.5132, 0.8091, 0.8556], ["O", 0.1731, 0.5386, 0.8596], ["Sc", 0.3251, 0.7863, 0.8393], ["O", 0.456, 0.4468, 0.6605], ["O", 0.6625, 0.3919, 0.7186], ["Sc", 0.7744, 0.9557, 0.7933], ["O", 0.7293, 0.6641, 0.8941], ["Ti", 0.991, 0.7871, 0.6017], ["O", 0.1002, 0.9717, 0.4939], ["Sc", 0.3588, 0.8659, 0.6939], ["O", 0.6084, 0.3442, 0.8771], ["O", 0.1701, 0.8938, 0.7031], ["O", 0.5937, 0.9787, 0.8022], ["O", 0.3961, 0.1762, 0.7855], ["O", 0.8243, 0.1434, 0.8033], ["O", 0.7703, 0.8909, 0.85], ["O", 0.5782, 0.1389, 0.7305], ["O", 0.0983, 0.6372, 0.4619], ["O", 0.4399, 0.4339, 0.7737], ["Sc", 0.3376, 0.5752, 0.7503], ["Ti", 0.5772, 0.7195, 0.9029], ["O", 0.2986, 0.2517, 0.6119], ["O", 0.9693, 0.2092, 0.9493], ["O", 0.367, 0.2766, 0.7127], ["Ti", 0.4491, 0.0134, 0.7713], ["O", 0.0785, 0.0656, 0.603], ["O", 0.8086, 0.4613, 0.95], ["O", 0.7947, 0.0531, 0.5604], ["O", 0.5243, 0.1369, 0.5639], ["Sc", 0.571, 0.7554, 0.7897], ["O", 0.2616, 0.7189, 0.8954], ["Sc", 0.3649, 0.1511, 0.666], ["O", 0.611, 0.6469, 0.6455], ["O", 0.9798, 0.6477, 0.6408], ["O", 0.1528, 0.1003, 0.9854], ["O", 0.6156, 0.3009, 0.7999], ["Sc", 0.5405, 0.4594, 0.8275], ["Ti", 0.0193, 0.4812, 0.6384], ["O", 0.3916, 0.8271, 0.5667], ["Ti", 0.7373, 0.2539, 0.839], ["Sc", 0.4558, 0.9797, 0.5937], ["Sc", 0.6064, 0.9774, 0.8701], ["Sc", 0.9511, 0.1509, 0.7588], ["Sc", 0.2515, 0.7237, 0.5693], ["O", 0.9255, 0.8649, 0.4579], ["O", 0.0679, 0.6917, 0.5573], ["O", 0.5044, 0.8529, 0.7363], ["Sc", 0.8226, 0.5555, 0.8511], ["O", 0.8156, 0.9829, 0.9569], ["O", 0.3918, 0.3664, 0.4592], ["O", 0.4654, 0.2827, 0.9566], ["O", 0.1183, 0.6313, 0.9844], ["O", 0.9739, 0.7663, 0.9498], ["O", 0.746, 0.801, 0.5034], ["Sc", 0.9751, 0.0775, 0.5438], ["O", 0.1152, 0.5123, 0.69], ["O", 0.6374, 0.5877, 0.5684], ["O", 0.0183, 0.2587, 0.5595], ["O", 0.1156, 0.072, 0.7724], ["O", 0.1443, 0.7704, 0.8107], ["O", 0.9181, 0.4888, 0.5869], ["Sc", 0.7795, 0.6051, 0.7494], ["Sc", 0.0943, 0.8944, 0.7627], ["Sc", 0.108, 0.6554, 0.9142], ["O", 0.3111, 0.9812, 0.6405], ["O", 0.5651, 0.5088, 0.4839], ["O", 0.9799, 0.892, 0.6515], ["Sc", 0.7758, 0.5983, 0.6142], ["O", 0.1657, 0.1387, 0.6766], ["O", 0.343, 0.9317, 0.8018], ["Ti", 0.8002, 0.331, 0.6852], ["O", 0.8246, 0.1872, 0.7128], ["O", 0.8346, 0.3765, 0.8466], ["O", 0.0755, 0.3015, 0.7484], ["O", 0.9538, 0.982, 0.893], ["Ti", 0.1435, 0.9796, 0.649], ["O", 0.238, 0.7849, 0.4997], ["O", 0.9658, 0.3302, 0.6538], ["O", 0.4948, 0.8257, 0.6522], ["O", 0.1634, 0.8023, 0.6212], ["O", 0.4734, 0.5816, 0.8781], ["O", 0.7386, 0.7873, 0.7642], ["O", 0.7075, 0.9337, 0.6881], ["O", 0.8185, 0.7668, 0.5953], ["O", 0.8855, 0.4649, 0.7185], ["Ti", 0.5883, 0.455, 0.5395], ["Ti", 0.3212, 0.5208, 0.8891], ["Ti", 0.0425, 0.4589, 0.7403], ["O", 0.143, 0.4334, 0.6041], ["Ti", 0.7621, 0.8817, 0.5546], ["O", 0.9341, 0.5634, 0.7927], ["Sc", 0.3443, 0.4384, 0.6115], ["O", 0.3124, 0.0484, 0.5588], ["O", 0.9207, 0.9653, 0.7518], ["O", 0.7438, 0.1331, 0.8836], ["Sc", 0.044, 0.791, 0.5055], ["Ti", 0.4793, 0.2651, 0.8971], ["O", 0.3564, 0.8868, 0.9831], ["O", 0.7782, 0.698, 0.6905], ["O", 0.5064, 0.7052, 0.9573], ["O", 0.4448, 0.9582, 0.4756], ["Sc", 0.2874, 0.9788, 0.504], ["Sc", 0.3701, 0.2148, 0.5487], ["O", 0.3623, 0.6086, 0.5944], ["Ti", 0.8778, 0.0951, 0.9177], ["Ti", 0.4947, 0.281, 0.7551], ["Sc", 0.8307, 0.8329, 0.9066], ["O", 0.4012, 0.6735, 0.7969], ["O", 0.4874, 0.1133, 0.8819], ["O", 0.6747, 0.5809, 0.8086], ["O", 0.3525, 0.0373, 0.7215], ["Ti", 0.0202, 0.4173, 0.5468], ["O", 0.3706, 0.3714, 0.87], ["Ti", 0.0779, 0.6217, 0.8184], ["Ti", 0.6612, 0.0957, 0.6835], ["O", 0.9494, 0.4597, 0.4944]]}, "definitions": "The barrier for holes is the channel's valence edge less the insulator's, and that for electrons is the insulator's conduction edge less the channel's. By our own rule, the glass's valence edge passes over one filled level for every 20 anions, which in oxides usually puts it 0.2 to 0.7 eV under the highest, and with nitrogen can put it further. Its conduction edge passes over up to as many empty levels that are spread over fewer than ten atoms.", "run_times": ["r²SCAN and HSE06 on the channel's crystal in our DFT code (8 atoms): 40 s on 16 vCPUs (AMD EPYC).", "melt, quench and vibrations of the glass with PET-MAD, 6 runs (108 atoms): 1,281 to 2,616 s each on 4 vCPUs (AMD EPYC, Intel Xeon).", "r²SCAN relaxation of the glass in our DFT code, 6 runs (108 atoms): 129 to 663 s each on 16 vCPUs (AMD EPYC, Intel Xeon).", "levels of the glass in our DFT code, once with HSE06 and twice with dielectric-dependent PBE0, 6 runs (108 atoms): 391 to 522 s each on 16 vCPUs (AMD EPYC, Intel Xeon).", "melt and quench of the insulator on the channel with PET-MAD, 10 runs (231 atoms): 591 to 1,131 s each on 16 vCPUs (AMD EPYC, Intel Xeon).", "r²SCAN relaxation of the stack in our DFT code, 10 runs (231 atoms): 208 to 783 s each on 16 vCPUs (AMD EPYC, Intel Xeon)."]}